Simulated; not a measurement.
{"formula": "TiGeTe6", "space_group": "C2/m", "property": "surface energy and band edges", "of": {"face": "(4 0 -1)", "termination": "Te, with half a plane of Te at 0.19 Å, Te at 0.64 Å, half a plane of Te at 0.82 Å and Te at 1.37 Å beneath it as cut"}, "method": {"name": "r²SCAN+rVV10 on a slab, with HSE06 for the band edges that are marked so", "program": "dft", "known_error": "In our tests on ten faces, ionisation energies were on average 0.4 eV off in HSE06 and 0.8 in r²SCAN, and up to 1.1 and 1.7 too low (MgO), and seven faces' affinities 0.3 and 0.4 eV off on average, and up to 0.9 and 1.2; the surface energy is untested."}, "notes": ["Layers, chains or molecules can stay where the learned potential left them, with forces under the limit, so the outer atoms' moves are unsure.", "The cut isn't flat, but goes round some atoms.", "The cut breaks no bond between nearest neighbours.", "The slab is bare and stoichiometric. A learned potential (PET-OMat) chose its cut and starting positions, from which r²SCAN+rVV10 relaxed it, with its middle held. A reconstruction may have been missed.", "The values leave out spin–orbit coupling."], "caution": "The crystal's structure or ground state is in some doubt; see the notes after the results.", "structure": {"cell": {"a": 14.289, "b": 3.916, "c": 17.631, "beta": 104.96}, "sites": [["Ti", "4i", 0.2357, 0, 0.2598], ["Ge", "4i", 0.2203, 0, 0.4066], ["Te", "4i", 0.0893, 0, 0.1163], ["Te", "4i", 0.1281, 0, 0.6545], ["Te", "4i", 0.1831, 0, 0.8202], ["Te", "4i", 0.3456, 0, 0.9812], ["Te", "4i", 0.3746, 0, 0.5361], ["Te", "4i", 0.4149, 0, 0.7459]], "relaxed_in": "r²SCAN+rVV10", "starting_structure": "a calculated one from the Materials Project", "slab": {"atoms": 80, "thickness_A": 17.8, "surface_cell": {"a": 3.92, "b": 34.18, "gamma": 86.7}}}, "values": {"surface_energy_J_per_m2": 0.19, "ionisation_energy_eV": 4.91, "electron_affinity_eV": 4.53, "ionisation_energy_hse06_eV": 4.94, "electron_affinity_hse06_eV": 4.38, "gap_at_face_eV": 0.38, "tensile_surface_stress_averaged_over_directions_N_per_m": 0.0, "outer_atoms_move_out_from_slab_middle_A": {"Te": -0.01}}, "ground_state": {"method": "r²SCAN+rVV10", "program": "dft", "energy_above_hull_meV_per_atom": 0, "magnetic_order": "none"}, "notes_on_the_results": {"notes": ["The remaining notes are on the crystal's structure and ground state.", "In r²SCAN+rVV10, a gap as narrow as this crystal's is often half the real one, or less."]}, "run_times": {"this_property": ["The learned potential PET-OMat, first guess at the structure, which DFT may not use (16 atoms): 12 s on 4 vCPUs (AMD EPYC).", "The learned potential PET-OMat, screening and relaxations of candidate slabs, 3 runs (at most 128 atoms): from 84 s (1 face) to 7.8 min (15 faces) on 16 vCPUs (AMD EPYC), summing to 11 min.", "r²SCAN+rVV10 relaxation in a fixed cell, 6 runs (cell with vacuum): from 57 s (48 atoms, 12 k-points, 2 steps) to 2.8 min (80 atoms, 6 k-points, 8 steps) on 16 vCPUs (AMD EPYC), summing to 8.9 min.", "r²SCAN+rVV10 single point, 12 runs: from 11 s (32 atoms, 5 k-points, cell with vacuum) to 80 s (80 atoms, 8 k-points, cell with vacuum) on 16 vCPUs (AMD EPYC), summing to 6.4 min.", "r²SCAN+rVV10 single point with band energies, 4 runs: from 9 s (16 atoms, 48 k-points, bands at 1 k-point) to 3.6 min (80 atoms, 8 k-points, bands at 16 k-points, cell with vacuum) on 16 vCPUs (AMD EPYC), summing to 7.2 min.", "r²SCAN+rVV10 single point with band energies (16 atoms, 40 k-points, bands at 1 k-point): 25 s on 4 vCPUs (AMD EPYC).", "HSE06 single point with band energies (16 atoms, 40 k-points, bands at 9 k-points): 46 s on 32 vCPUs (AMD EPYC).", "HSE06 single point (16 atoms, 40 k-points): 4.5 min on 32 vCPUs (AMD EPYC).", "HSE06 single point, 3 runs (5 k-points, cell with vacuum): from 77 s (32 atoms) to 5.1 min (48 atoms) on 16 vCPUs (AMD EPYC), summing to 7.9 min.", "Together these used 14 vCPU-hours.", "These runs were for 3 cuts of its faces together."]}}